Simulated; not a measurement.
{"formula": "Rb6HgSe4", "space_group": "P6_3mc", "property": "surface energy and band edges", "of": {"face": "(1 1 -2 0)", "termination": "Rb, with RbSe at 0.69 Å beneath it as cut"}, "method": {"name": "r²SCAN+rVV10 on a slab, with HSE06 for the band edges that are marked so", "program": "dft", "known_error": "In our tests on ten faces, ionisation energies were on average 0.4 eV off in HSE06 and 0.8 in r²SCAN, and up to 1.1 and 1.7 too low (MgO), and seven faces' affinities 0.3 and 0.4 eV off on average, and up to 0.9 and 1.2; the surface energy is untested."}, "notes": ["The cut isn't flat, but goes round some atoms.", "The cut breaks 13.3 Rb–Se (3.35 to 3.96 Å) bonds per nm², for the two new faces together.", "The slab is bare and stoichiometric. A learned potential (PET-OMat) chose its cut and starting positions, from which r²SCAN+rVV10 relaxed it, with its middle held. A reconstruction may have been missed.", "The values leave out spin–orbit coupling.", "The remaining notes are on the crystal's structure and ground state.", "The gap in r²SCAN+rVV10 is typically 20 to 30% too narrow, by our tests."], "values": {"surface_energy_J_per_m2": 0.31, "ionisation_energy_eV": 2.94, "electron_affinity_eV": 1.31, "ionisation_energy_hse06_eV": 3.22, "electron_affinity_hse06_eV": 1.03, "gap_at_face_eV": 1.63, "tensile_surface_stress_averaged_over_directions_N_per_m": 0.1, "outer_atoms_move_out_from_slab_middle_A": {"Rb": -0.05}}, "structure": {"cell": {"a": 10.73, "c": 8.102}, "sites": [["Rb", "6c", 0.1494, 0.8506, 0], ["Rb", "6c", 0.4756, 0.5244, 0.3185], ["Hg", "2b", "1/3", "2/3", 0.6949], ["Se", "2b", "1/3", "2/3", 0.0345], ["Se", "6c", 0.1931, 0.8069, 0.595]], "relaxed_in": "r²SCAN+rVV10", "starting_structure": "a calculated one from the Materials Project", "slab": {"atoms": 66, "thickness_A": 16.1, "surface_cell": {"a": 8.1, "b": 18.58, "gamma": 90.0}}}, "ground_state": {"method": "r²SCAN+rVV10", "program": "dft", "energy_above_hull_meV_per_atom": 0, "magnetic_order": "none"}, "run_times": {"this_property": ["The learned potential PET-OMat, first guess at the structure, which DFT may not use (22 atoms): 9 s on 4 vCPUs (Intel Xeon).", "The learned potential PET-OMat, screening and relaxations of candidate slabs, 4 runs (at most 128 atoms): from 77 s (1 face) to 5.5 min (12 faces) on 16 vCPUs (Intel Xeon), summing to 10 min.", "r²SCAN+rVV10 relaxation in a fixed cell, 8 runs (cell with vacuum): from 24 s (44 atoms, 2 k-points, 4 steps) to 5.8 min (132 atoms, 4 k-points, 7 steps) on 16 vCPUs, summing to 13 min.", "r²SCAN+rVV10 single point, 22 runs: from 16 s (44 atoms, 4 k-points, cell with vacuum) to 7.8 min (132 atoms, 15 k-points, cell with vacuum) on 16 vCPUs, summing to 36 min.", "r²SCAN+rVV10 single point, 3 runs (22 atoms): from 42 s (16 k-points) to 70 s (30 k-points) on 4 vCPUs (Intel Xeon), summing to 2.7 min.", "r²SCAN+rVV10 single point with band energies, 4 runs (6 k-points, cell with vacuum): from 1.8 min (66 atoms, bands at 10 k-points) to 7.1 min (132 atoms, bands at 10 k-points) on 16 vCPUs (AMD EPYC), summing to 13 min.", "r²SCAN+rVV10 single point with band energies, 2 runs (22 atoms, bands at 1 k-point): 24 s (12 k-points) and 39 s (3×3×3 k-mesh) on 4 vCPUs (Intel Xeon).", "HSE06 single point (22 atoms, 3×3×3 k-mesh): 37 s on 32 vCPUs (Intel Xeon).", "HSE06 single point, 4 runs (cell with vacuum): from 79 s (44 atoms, 2 k-points) to 8.8 min (88 atoms, 2 k-points) on 16 vCPUs, summing to 15 min.", "Together these used 24 vCPU-hours.", "These runs were for 6 cuts of its faces together."]}}